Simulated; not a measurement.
{"formula": "InGa3O6", "space_group": "Cm", "property": "point defect", "of": {"defect": "interstitial H"}, "method": {"name": "DD-RSH-CAM supercell at one k-point, with the atoms held where r²SCAN left them after a search in PBEsol, and corrected for its size", "program": "VASP 6.6.1, with our DFT code for the band gap and the permittivities, and pydefect 0.10.1 for the correction", "known_error": "Hydrogen's levels were 0.13 eV from measured ones on average in eight semiconductors, though in wide gaps it came out deep where a shallow state is also seen."}, "notes": ["Charges from +1 to −1 were calculated, in a supercell of 90 atoms whose images lie 9.5 Å apart. There, at one mean-value k-point, away from Γ, VASP relaxed eleven defect structures with PBEsol, and then, with r²SCAN, the best at each charge that the defect held. A relaxation stops, often at its first step in the second functional, once it is predicted to gain under 4 meV more in the first or 8 meV in the second, and that gain is counted. One that runs out of steps may have up to 50 meV left. The size correction (after Kumagai and Oba) uses a static permittivity of 10.1 to 19.0 by axis.", "Only its likeliest places were calculated, so a lower one may have been missed. Only the nearest neighbours are listed, so longer bonds may be left out.", "The remaining notes are on the crystal's structure and ground state.", "The gap of an oxide of Zn, Cd, In or tetravalent Sn in r²SCAN is often half the real one."], "caution": "Some of these results are doubtful; see the notes after them.", "values": {"host_band_gap_eV": 4.68, "stable_charges": [1, 0], "transition_levels": [{"charges": "+1/0", "above_valence_band_eV": 4.66, "below_conduction_band_eV": 0.02, "kind": "shallow donor"}]}, "structure": {"cell": {"a": 11.506, "b": 3.174, "c": 6.763, "beta": 109.02}, "sites": [["In", "2a", 0, 0, 0], ["Ga", "2a", 0.2506, 0, 0.656], ["Ga", "2a", 0.4943, 0, 0.5226], ["Ga", "2a", 0.7876, 0, 0.2452], ["O", "2a", 0.3602, 0, 0.9164], ["O", "2a", 0.3065, 0, 0.4133], ["O", "2a", 0.6669, 0, 0.5822], ["O", "2a", 0.6329, 0, 0.074], ["O", "2a", 0.9572, 0, 0.291], ["O", "2a", 0.9924, 0, 0.6826]], "relaxed_in": "r²SCAN", "starting_structure": "a calculated one from the Alexandria database"}, "ground_state": {"method": "r²SCAN", "program": "our DFT code", "energy_above_hull_meV_per_atom": 96, "magnetic_order": "none"}, "notes_on_the_results": {"notes": ["The perfect crystal gains by a distortion that a defect or a carrier set off in another calculation, so it is probably unstable at 0 K, and these numbers are for the undistorted form.", "VASP then ran DD-RSH-CAM on three of the defect's structures and on the perfect cell, with the atoms held. Those are the states that were stable in r²SCAN or might become so, and the hybrid hasn't tested any other charge. The valence-band top is the perfect cell's highest level, moved by r²SCAN's step from its k-point to the true top, and the gap of 4.7 eV is DD-RSH-CAM's by our DFT code. DD-RSH-CAM's share of exact exchange falls from 100% at short range to 26% at long range, which is the inverse of the crystal's electronic permittivity, and is half way between at 0.3 Å.", "As the Fermi level rises through the gap, the defect's charge goes from +1 to 0. (+1/0) is shallow: no deeper state of its electron was found, and a hydrogen-like model with a calculated band mass of 0.25 free-electron masses binds it by roughly 0.019 eV. No negative state was found to be stable in the gap (though the crossing (+1/−1) lies only 0.16 eV inside the conduction band).", "Counting from the valence-band top, the study from r²SCAN's energies, in HSE06's gap of 3.3 eV, has (+1/0) shallow, about 0.019 eV from the conduction-band bottom by a hydrogen-like model.", "At a charge of +1, it has 1 O at 1.01 Å.", "In DD-RSH-CAM some of the charge is in a band at a charge of 0, so that state is left out.", "At a charge of −1, DD-RSH-CAM leaves a force of 0.8 eV/Å, net of any in the perfect cell, on an atom of a localised state that misses being stable by 0.33 eV, so that state might gain up to some tenths of an eV by relaxing.", "These further numbers aren't settled. A state at a charge of 0 isn't counted, since some of the charge is in a band. If it is counted, then by DD-RSH-CAM's own states, at +1, 0 and −1, (+1/0) lies 0.86 eV inside the conduction band. The energy of so spread an electron depends on the cell. At its one k-point, the perfect crystal's lowest empty level lies 0.84 eV above the conduction-band bottom, and the electron gains up to 0.45 eV by exchange with itself.", "A shallow level's depth isn't the hybrid's own, since the model takes its mass and permittivity from the study in r²SCAN. In our tests on nine oxides of Zn, Cd or main-group metals, DD-RSH-CAM's gap was always wider than the measured one, by 0.7 eV on average. So this gap may be too wide, and levels may lie nearer one edge or both than is given.", "The remaining notes are on the crystal's structure and ground state.", "The crystal's relaxation moved far from the starting structure."]}, "run_times": {"this_property": ["Our DFT code, r²SCAN DFPT permittivity and Born charges with their ground state (10 atoms, 135 k-points, further k-points of its own for the field's response): 26 s on 16 vCPUs (AMD EPYC).", "Our DFT code, RPA@r²SCAN dielectric matrix at one q-point with its ground state (10 atoms, 9 k-points, 1,048 empty bands, 150 eV screening cutoff): 21 s on 16 vCPUs (AMD EPYC).", "Our DFT code, DD-RSH-CAM single point (10 atoms, 96 k-points): 23 min on 16 vCPUs (AMD EPYC).", "Our DFT code, DD-RSH-CAM's screened stand-in single point with band energies (10 atoms, 96 k-points, bands at 3 k-points): 26 min on 16 vCPUs (AMD EPYC).", "Our DFT code, r²SCAN single point (10 atoms, 96 k-points): 8 s on 4 vCPUs (AMD EPYC).", "Our DFT code, HSE06 single point with band energies (10 atoms, 96 k-points, bands at 3 k-points): 15 min on 16 vCPUs (AMD EPYC).", "Our DFT code, r²SCAN single point with band energies (10 atoms, 225 k-points, bands at 4 k-points): 11 s on 4 vCPUs (AMD EPYC).", "Our DFT code, r²SCAN DFPT Γ-point phonons, permittivity and Born charges with their ground state (10 atoms, 135 k-points, further k-points of its own for the field's response): 41 s on 16 vCPUs (AMD EPYC).", "pydefect, finite-size charge corrections, 13 runs: 2 to 3 s each on 4 vCPUs, summing to 31 s.", "Its runs, timed or not, include those on the perfect crystal, and the semilocal search for the defect's structures."]}}